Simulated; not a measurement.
{"material": "amorphous Hf₆₅Zr₃₅ oxynitride with 39% N", "nominal_atomic_percent": {"Hf": 24.31, "N": 24.41, "O": 38.18, "Zr": 13.09}, "how_its_cells_were_made": "The learned potential PET-MAD-S 1.6 cooled 6 melts of about 98 atoms (starting temperature 4400 to 4500 K) at 98 to 290 K/ps, with its pressure corrected to DFT's, to 45% of their starting temperature, and then to 300 K in a few ps. VASP, in r²SCAN+rVV10 without spin, then relaxed each glass's atoms and volume at 0 K. Springs kept the hot anions from pairing. So fast a quench leaves more disorder than a real glass has, and the composition may really crystallise or unmix.", "cell": "Number 2 of 6. One cell's values scatter about the glass's.", "atoms_in_the_cell": {"Hf": 24, "N": 24, "O": 38, "Zr": 13}, "structure": {"method": "A learned potential's quench, last relaxed in r²SCAN+rVV10 by our DFT code.", "cubic_cell_side_angstrom": 10.837, "positions_angstrom": {"Hf": [[3.3, 6.97, 3.21], [3.13, 9.24, 9.17], [8.45, 1.27, 6.85], [5.68, 7.97, 0.97], [8.57, 3.63, 3.87], [0.56, 3.29, 5.6], [6.12, 9.63, 8.35], [4.07, 1.64, 10.1], [2.21, 3.9, 8.34], [10.15, 4.09, 10.59], [6.79, 6.79, 4.58], [7.35, 5.45, 10.41], [3.37, 1.88, 2.97], [2.94, 0.81, 6.9], [6.86, 4.37, 6.96], [8.01, 7.12, 7.89], [2.6, 7.18, 6.37], [0.23, 9.49, 7.38], [8.8, 9.43, 10.76], [2.48, 9.74, 1.47], [1.38, 9.49, 4.33], [3.86, 4.3, 5.69], [4.57, 6.48, 8.86], [3.46, 4.65, 0.34]], "N": [[9.24, 5.86, 9.44], [2.57, 10.82, 3.22], [10.49, 4.84, 4.16], [3.55, 2.65, 1.13], [4.36, 0.07, 8.33], [5.09, 8.42, 9.86], [8.17, 5.8, 6.17], [3.33, 8.39, 4.83], [1.5, 10.51, 6.08], [7.06, 2.65, 2.9], [0.51, 5.04, 6.9], [3.39, 5.45, 7.42], [4.24, 8.78, 2.14], [6.49, 5.7, 8.53], [8.11, 3.71, 0.15], [2.34, 5.48, 1.9], [1.13, 4.89, 9.84], [5.29, 6.43, 3.12], [2.41, 2.86, 6.52], [8.9, 7.68, 4.14], [7.7, 5.38, 3.15], [1.55, 8.08, 2.48], [5.4, 5.37, 0.51], [8.8, 0.66, 0.57]], "O": [[1.88, 2.97, 3.86], [7.53, 0.31, 8.48], [9.98, 8.17, 0.91], [10.24, 2.11, 6.58], [10.42, 10.14, 3.66], [6.06, 1.5, 10.73], [2.11, 2.01, 9.29], [8.21, 0.14, 3.08], [6.92, 9.59, 1.02], [10.14, 10.09, 9.27], [3.99, 3.67, 9.4], [7.15, 0.41, 5.55], [0.09, 2.85, 1.24], [4.27, 0.69, 5.32], [7.76, 2.94, 5.54], [6.47, 8.86, 4.21], [0.74, 0.17, 1.02], [7.74, 2.86, 8.06], [0.74, 7.89, 5.56], [1.62, 10.57, 8.55], [5.24, 0.76, 3.01], [5.61, 5.46, 5.66], [4.01, 8.06, 7.62], [3.35, 10.74, 10.78], [1.78, 8.67, 10.65], [1.52, 7.94, 8.09], [9.4, 10.26, 6.37], [10.1, 2.3, 3.73], [7.59, 7.04, 0.91], [7.74, 8.58, 9.32], [6.77, 8.39, 6.9], [9.87, 7.66, 7.37], [10.06, 2.33, 9.49], [4.6, 3.39, 3.86], [3.13, 6.49, 10.25], [10.46, 5.53, 1.39], [5.34, 3.0, 6.42], [2.73, 5.75, 4.79]], "Zr": [[6.86, 0.79, 1.71], [7.93, 1.98, 9.9], [8.45, 9.7, 4.6], [0.86, 4.18, 2.59], [4.6, 9.75, 4.01], [5.99, 1.91, 4.77], [0.51, 0.82, 9.97], [5.89, 4.57, 2.43], [10.09, 0.84, 2.32], [0.21, 6.23, 8.52], [1.19, 7.01, 0.81], [9.07, 6.78, 2.29], [10.07, 6.39, 5.49]]}}, "density": {"method": "The volume that VASP's r²SCAN+rVV10 gave after the learned potential's quench.", "known_error": "It was 4% from the measured density (root mean square) in 45 oxide glasses and dense films.", "g_per_cm3": 8.37}, "thermal_conductivity": {"method": "Calculated by the harmonic theory of Allen and Feldman, in r²SCAN+rVV10 without spin, by our plane-wave PAW DFT code. That relaxed the cell's atoms again at its volume, to 0.003 eV/Å, and found its force constants by perturbation theory, at 500 eV and Γ. They were interpolated to 4×4×4 wavevectors, with the long-ranged forces of the Born charges. A mode's diffusivity sums its couplings to the others by the heat flux, and we gave that sum's delta function a Gaussian's standard deviation of 1.2 meV, which is four spacings of the lower half of the modes. The modes have Bose–Einstein statistics, and the structure is frozen at every temperature. Anharmonicity, the long free paths of sound waves, any electrons' heat and a film's interfaces are left out.", "known_error": "It usually reads low, and it failed its check on films. For about 55 bulk oxide glasses at room temperature, it gave a median 0.8 of the measured value, and 0.65 to 1.1 for eight in ten. About a quarter of those were measured as diffusivities, which we multiplied by our own heat capacities. For 19 oxide and nitride films the median was 0.8 too, but that range was 0.5 to 1.6, and it predicted the changes between one laboratory's films no better than assuming none. In–Zn and In–Ga–Zn oxides read 0.45 to 0.75, and no oxide of Hf or Zr could be checked. Other temperatures are nearly unchecked, and the cold values can be much lower still, as Si₃N₄'s was at 100 K.", "cautions": ["Some of these results are doubtful; see the notes after them."], "at_300_k_w_per_m_k": 0.853, "along_x_y_and_z_at_300_k_w_per_m_k": [0.837, 0.813, 0.908], "by_temperature_w_per_m_k": {"100 K": 0.437, "150 K": 0.592, "200 K": 0.708, "250 K": 0.793, "300 K": 0.853, "400 K": 0.928, "500 K": 0.97, "600 K": 0.994}, "notes_on_the_results": {"cautions": ["In this cell, some interpolated modes away from Γ are imaginary, and are left out."]}}, "dielectric_response": {"method": "Perturbation theory in r²SCAN+rVV10 by our DFT code, on a shifted 2×2×2 mesh, with the ions' part from the harmonic modes at Γ. One soft mode can dominate that part in a cell.", "known_error": "These weren't themselves checked against measurements. In 356 oxide cells both constants were a median 2% above those of a method in VASP, whose static constant erred by about 25% against measured oxides. That one was 1.6 to 1.8 times too high for five of nine films with much La or Zr, and only 0.4 to 0.6 of the four highest measured constants, those of Nb₂O₅, SrTa₂O₆, LaLuO₃ and a bismuth borate.", "electronic_dielectric_constant": 5.83, "static_dielectric_constant": 27.6, "mean_born_charges_e": {"Hf": 4.94, "N": -3.37, "O": -2.75, "Zr": 5.12}}, "notes_on_the_results": {"remarks": ["2 of the 6 melts showed Bragg peaks at first, and ended amorphous only when cooled again, faster."]}, "run_times": ["r²SCAN+rVV10 relaxation, perturbation theory with a field and Allen–Feldman sums in our DFT code (99 atoms): 805 s on 16 vCPUs (AMD EPYC)."]}